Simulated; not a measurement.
{"formula": "TaIr2Zn", "space_group": "I4/mmm", "property": "Mössbauer parameters", "of": {"nucleus": "193Ir"}, "method": {"name": "r²SCAN", "program": "dft", "known_error": "These runs use's own PAW data, which differ from the ground state's."}, "notes": ["Spin–orbit coupling is left out, which can move the gradients at and beside Ta and Ir. In our tests it moved some heavy elements' by next to nothing, and Bi's in Bi₂Se₃ by over half.", "The line was fitted to shifts from −2.26 to +0.26 mm/s, so one outside that range may be further off."], "structure": {"cell": {"a": 4.092, "c": 7.081}, "sites": [["Ta", "2a", 0, 0, 0], ["Ir", "4d", 0, 0.5, 0.25], ["Zn", "2b", 0, 0, 0.5]], "relaxed_in": "r²SCAN", "starting_structure": "a calculated one from the Alexandria database"}, "values": {"sites": {"Ir": {"isomer_shift_mm_per_s": 0.36, "quadrupole_splitting_mm_per_s": 1.69, "Vzz_1e21_V_per_m2": 11.0, "asymmetry": 0, "Vzz_axis": "along c"}}}, "ground_state": {"method": "r²SCAN", "program": "dft", "energy_above_hull_meV_per_atom": 0, "magnetic_order": "none"}, "notes_on_the_results": {"notes": ["The parameters are for atoms at rest. Velocities are for the γ ray of 73 keV. The splitting has the sign of eQVzz, for the ground level's tabulated quadrupole moment Q of +751 mb (Stone, IAEA, INDC(NDS)-0833, 2021).", "By Löwdin's projections in the DFT code, Ir's d orbitals hold 8.11 electrons, and dxy + dx²−y² − (dxz + dyz)/2 − dz² is −0.09, with z along the axis of Vzz. These counts move charge from anions to cations, so they compare only between sites with like neighbours, and to about 0.03 electron. A positive imbalance makes Vzz more positive, but uneven p orbitals, which aren't counted, often outweigh it.", "The isomer shift is against Ir metal, from the density at the nucleus by a straight line that is fitted to the measured shifts of 7 sites. So few sites make the known error itself unsure, and five of them are complex ions, which we calculated in salts of our own choice."]}, "run_times": {"this_property": ["r²SCAN single point with electric field gradients (4 atoms, 18,000 k-points): 2.6 min on 4 vCPUs (Intel Xeon).", "r²SCAN single point with electric field gradients on a coarser k-mesh as a check (4 atoms, 6,400 k-points): 63 s on 4 vCPUs (Intel Xeon).", "r²SCAN single point (4 atoms, 3,456 k-points): 21 s on 4 vCPUs (AMD EPYC).", "Together these used 16 vCPU-minutes."]}}